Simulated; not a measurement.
{"pair": "La–La", "atomic_numbers": [57, 57], "series": ["Short-range repulsion between La and another atom", "Short-range repulsion between two atoms of one element"], "about": "The energy of two neutral atoms as they're pushed together, over that of the separate atoms in the same method. It sets how an ion scatters and slows in plasma etching, sputtering and implantation. Each value is that of the lowest electronic state found with the nuclei at rest. A real collision can be too fast to stay in that state, and can eject electrons, and in a solid the neighbours change the last few eV.", "method": "All-electron calculations in PySCF, spin-unrestricted, with scalar relativity (spin-free X2C), Gaussian nuclei, density fitting and no spin–orbit coupling. The basis is Dyall's uncontracted all-electron triple-zeta one, to which we added even-tempered diffuse functions, and d and f functions in its gaps. It has no counterpoise correction. Of the functionals, r²SCAN is the main one, and only ωB97M-V has a term for dispersion.", "search": "At each distance r²SCAN searched the spins and the numbers of filled σ, π, δ and φ orbitals, in the like double-zeta basis, with real orbitals and the symmetry C2v. It moved one electron at a time, tried the neighbouring distances' configurations and orbitals, and tried opposite spins on the two atoms. The other methods ranked up to twelve of its configurations within 2 eV of its lowest, in that basis. Its own lowest few and each of theirs were then run in the triple-zeta basis, where each method gives its lowest. They all start from r²SCAN's orbitals, so they can miss a state that it puts higher or lacks, as where Hartree–Fock would part the two spins further, or slide into another of the same symmetry. No solution's stability was tested, so one may be a saddle point, and too high. For each free atom, up to eight within 2 eV were run in every method. A d-block atom was also run from every high-spin filling of its s and d orbitals, and of their hybrids. Under about 100 eV, Hartree–Fock then made a like search of its own for the pair, and gives the lower of its two results. MP2 and CCSD(T) weren't run on that search's states.", "correlated_methods": "CCSD(T) is unrestricted MP2 in the triple-zeta basis, plus the difference between CCSD(T) and MP2 in the double-zeta one, without its highest empty orbitals. For the pair it's the lowest over the configurations that are lowest in r²SCAN, ωB97M-V or MP2. A run with an amplitude over 0.6 has broken down, and isn't counted, for the pair or for an atom. CCSD(T) also needs the same Hartree–Fock determinant in both bases. So under 100 eV it isn't given where a jump in the difference between their MP2 correlation energies suggests otherwise, as at about 0.2% of points. MP2 and CCSD(T) correlate the outer 22 of the 114 electrons, and are given only at distances where a gap still lies between those and the rest. In MP2 tests of four heavy pairs that freeze shallow shells, that raised the repulsion by up to 4% at 20 to 110 eV, and by up to 16% at a few eV.", "formulas": "ZBL, Kr–C and Molière aren't calculations of this pair. They're the general screened Coulomb formulas that simulators of sputtering and implantation use, with the last two on Firsov's screening length, as in SDTrimSP's manual (Mutzke et al., report IPP 2019-02).", "numerical_checks": "A sample of 89 pairs was searched again, about twice as widely. Atoms with open d shells are the hardest to search, and there is one such atom in 39 of those pairs, and two in 14. Of the sample's 1845 distances, the second search was over 0.05 eV lower at 5 (at worst by 0.08 eV, for Mg–La at 2.2 Å, or 4% of its energy of 2.11 eV), and the first at 4 (at worst by 0.12 eV, for Br–Zr at 2 Å, or 7.1% of its energy of -1.67 eV). At 24 test geometries of 12 pairs, a much finer grid, exact integrals on the same density, and dropping fewer nearly dependent functions each moved r²SCAN's repulsion by at most 0.004 eV, and at most 0.7%.", "lab_check": "This sort of pair hasn't been checked against measurements, which we have only for pairs of noble gases. Pairs of noble gases missed our check against 26 curves of 14 pairs, which were fitted to the scattering of fast beams between 1954 and 1974, and mostly come from one review (Leonas, Sov. Phys. Usp. 15, 266 (1973)). At the middles of those curves, from 0.4 to 78 eV, r²SCAN's closest approach is off by a mean 5.4% (the mark was 5%, the signed mean is +3.7% and the worst 13%), CCSD(T)'s by 5.4% and the ZBL formula's by 9.7%. In its changes between pairs, of a mean 0.61 Å, r²SCAN is off by 21% (the mark was a third), with the right sign in 219 of the 222 over 0.1 Å.", "doubts": ["CCSD(T) puts the free La atom's configuration that is lowest in r²SCAN 0.4 eV over another. So the two methods' curves end in unlike atoms, and r²SCAN's last few eV are less sure, as are the formulas' errors against them.", "Some of these results are doubtful; see the notes after them."], "free_atoms_in_r²SCAN": {"La": {"spin": 3, "highest_filled_level_eV": -2.94, "spin_in_other_methods": {"LDA": 1, "PBE0": 1, "ωB97M-V": 1, "MP2": 1, "CCSD(T)": 1}}}, "energies_eV": [{"distance_Å": 0.35, "r²SCAN": 11120.1, "LDA": 11088.5, "PBE0": 11115.0, "ωB97M-V": 11121.7, "Hartree–Fock": 11151.0, "ZBL": 11824.6, "Kr–C": 10647.1, "Molière": 12205.7}, {"distance_Å": 0.4, "r²SCAN": 7651.8, "LDA": 7626.1, "PBE0": 7648.4, "ωB97M-V": 7654.4, "Hartree–Fock": 7678.8, "ZBL": 8120.0, "Kr–C": 7241.2, "Molière": 8684.4}, {"distance_Å": 0.45, "r²SCAN": 5424.1, "LDA": 5401.6, "PBE0": 5422.4, "ωB97M-V": 5427.4, "Hartree–Fock": 5455.6, "ZBL": 5734.7, "Kr–C": 5059.3, "Molière": 6308.2}, {"distance_Å": 0.5, "r²SCAN": 3825.6, "LDA": 3807.0, "PBE0": 3824.8, "ωB97M-V": 3829.2, "Hartree–Fock": 3854.0, "ZBL": 4143.1, "Kr–C": 3614.5, "Molière": 4652.3}, {"distance_Å": 0.6, "r²SCAN": 2082.4, "LDA": 2067.6, "PBE0": 2084.0, "ωB97M-V": 2087.4, "Hartree–Fock": 2115.7, "ZBL": 2279.4, "Kr–C": 1945.1, "Molière": 2613.8}, {"distance_Å": 0.7, "r²SCAN": 1251.4, "LDA": 1238.7, "PBE0": 1253.5, "ωB97M-V": 1256.4, "Hartree–Fock": 1285.5, "ZBL": 1322.0, "Kr–C": 1103.8, "Molière": 1513.6}, {"distance_Å": 0.8, "r²SCAN": 777.8, "LDA": 767.5, "PBE0": 779.1, "ωB97M-V": 781.3, "Hartree–Fock": 804.6, "MP2": 791.4, "CCSD(T)": 795.3, "ZBL": 797.6, "Kr–C": 650.6, "Molière": 895.4}, {"distance_Å": 0.9, "r²SCAN": 493.6, "LDA": 485.1, "PBE0": 495.2, "ωB97M-V": 496.6, "Hartree–Fock": 518.2, "MP2": 504.9, "CCSD(T)": 508.9, "ZBL": 496.5, "Kr–C": 394.2, "Molière": 538.2}, {"distance_Å": 1.0, "r²SCAN": 326.2, "LDA": 319.0, "PBE0": 328.1, "ωB97M-V": 329.2, "Hartree–Fock": 349.1, "MP2": 336.1, "CCSD(T)": 340.1, "ZBL": 317.4, "Kr–C": 243.6, "Molière": 327.5}, {"distance_Å": 1.1, "r²SCAN": 223.4, "LDA": 217.1, "PBE0": 225.3, "ωB97M-V": 226.2, "Hartree–Fock": 244.5, "MP2": 231.8, "CCSD(T)": 235.9, "ZBL": 207.7, "Kr–C": 152.8, "Molière": 201.4}, {"distance_Å": 1.2, "r²SCAN": 156.0, "LDA": 150.3, "PBE0": 157.8, "ωB97M-V": 158.5, "Hartree–Fock": 174.6, "MP2": 163.3, "CCSD(T)": 166.6, "ZBL": 138.7, "Kr–C": 96.97, "Molière": 124.8}, {"distance_Å": 1.3, "r²SCAN": 109.8, "LDA": 104.9, "PBE0": 111.3, "ωB97M-V": 111.8, "Hartree–Fock": 125.7, "MP2": 116.9, "CCSD(T)": 118.9, "ZBL": 94.42, "Kr–C": 62.09, "Molière": 77.92}, {"distance_Å": 1.4, "r²SCAN": 76.38, "LDA": 72.45, "PBE0": 77.65, "ωB97M-V": 78.49, "Hartree–Fock": 90.05, "MP2": 82.25, "CCSD(T)": 83.77, "ZBL": 65.38, "Kr–C": 40.04, "Molière": 48.93}, {"distance_Å": 1.5, "r²SCAN": 51.86, "LDA": 48.35, "PBE0": 52.54, "ωB97M-V": 53.23, "Hartree–Fock": 62.61, "MP2": 56.08, "CCSD(T)": 57.47, "ZBL": 45.98, "Kr–C": 25.97, "Molière": 30.88}, {"distance_Å": 1.6, "r²SCAN": 34.28, "LDA": 31.33, "PBE0": 34.8, "ωB97M-V": 35.42, "Hartree–Fock": 43.29, "MP2": 37.62, "CCSD(T)": 38.92, "ZBL": 32.79, "Kr–C": 16.93, "Molière": 19.58}, {"distance_Å": 1.8, "r²SCAN": 13.97, "LDA": 11.8, "PBE0": 14.28, "ωB97M-V": 14.84, "Hartree–Fock": 20.57, "MP2": 16.02, "CCSD(T)": 17.16, "ZBL": 17.29, "Kr–C": 7.283, "Molière": 7.959}, {"distance_Å": 2.0, "r²SCAN": 4.455, "LDA": 2.47, "PBE0": 4.516, "ωB97M-V": 4.7, "Hartree–Fock": 9.513, "MP2": 5.41, "CCSD(T)": 6.427, "ZBL": 9.473, "Kr–C": 3.174, "Molière": 3.276}, {"distance_Å": 2.2, "r²SCAN": 0.062, "LDA": -1.864, "PBE0": -0.233, "ωB97M-V": -0.083, "Hartree–Fock": 4.152, "MP2": 0.137, "CCSD(T)": 1.028, "ZBL": 5.344, "Kr–C": 1.397, "Molière": 1.362}, {"distance_Å": 2.4, "r²SCAN": -1.786, "LDA": -3.453, "PBE0": -2.071, "ωB97M-V": -1.926, "Hartree–Fock": 1.504, "MP2": -2.037, "CCSD(T)": -1.281, "ZBL": 3.082, "Kr–C": 0.62, "Molière": 0.571}, {"distance_Å": 2.6, "r²SCAN": -2.328, "LDA": -3.7, "PBE0": -2.471, "ωB97M-V": -2.289, "Hartree–Fock": 0.278, "MP2": -2.667, "CCSD(T)": -2.024, "ZBL": 1.806, "Kr–C": 0.277, "Molière": 0.241}], "closest_approach": {"about": "The turning point of a head-on collision with that energy in the centre-of-mass frame, by interpolating each method's energies.", "values": [{"energy_eV": 1, "distance_Å": {"r²SCAN": 2.14, "LDA": 2.051, "PBE0": 2.128, "ωB97M-V": 2.136, "Hartree–Fock": 2.459, "MP2": 2.153, "CCSD(T)": 2.202, "ZBL": 2.827, "Kr–C": 2.282, "Molière": 2.271}, "formulas'_errors_in_%_of_r²SCAN's_distance": {"ZBL": 32.1, "Kr–C": 6.6, "Molière": 6.1}, "of_the_methods_but_Hartree–Fock": {"spread_in_%_of_r²SCAN's_distance": 7.0, "against_ZBL": "all stop the atoms closer together"}}, {"energy_eV": 3, "distance_Å": {"r²SCAN": 2.05, "LDA": 1.983, "PBE0": 2.048, "ωB97M-V": 2.054, "Hartree–Fock": 2.271, "MP2": 2.073, "CCSD(T)": 2.107, "ZBL": 2.41, "Kr–C": 2.014, "Molière": 2.02}, "formulas'_errors_in_%_of_r²SCAN's_distance": {"ZBL": 17.5, "Kr–C": -1.8, "Molière": -1.5}, "of_the_methods_but_Hartree–Fock": {"spread_in_%_of_r²SCAN's_distance": 6.0, "against_ZBL": "all stop the atoms closer together"}}, {"energy_eV": 10, "distance_Å": {"r²SCAN": 1.866, "LDA": 1.829, "PBE0": 1.871, "ωB97M-V": 1.878, "Hartree–Fock": 1.987, "MP2": 1.896, "CCSD(T)": 1.917, "ZBL": 1.982, "Kr–C": 1.724, "Molière": 1.749}, "formulas'_errors_in_%_of_r²SCAN's_distance": {"ZBL": 6.2, "Kr–C": -7.6, "Molière": -6.3}, "of_the_methods_but_Hartree–Fock": {"spread_in_%_of_r²SCAN's_distance": 4.7, "against_ZBL": "all stop the atoms closer together"}}, {"energy_eV": 30, "distance_Å": {"r²SCAN": 1.631, "LDA": 1.61, "PBE0": 1.635, "ωB97M-V": 1.64, "Hartree–Fock": 1.699, "MP2": 1.655, "CCSD(T)": 1.665, "ZBL": 1.627, "Kr–C": 1.467, "Molière": 1.506}, "formulas'_errors_in_%_of_r²SCAN's_distance": {"ZBL": -0.3, "Kr–C": -10.1, "Molière": -7.7}, "of_the_methods_but_Hartree–Fock": {"spread_in_%_of_r²SCAN's_distance": 3.4, "against_ZBL": "they disagree on the sign"}}, {"energy_eV": 100, "distance_Å": {"r²SCAN": 1.326, "LDA": 1.313, "PBE0": 1.33, "ωB97M-V": 1.332, "Hartree–Fock": 1.369, "MP2": 1.345, "CCSD(T)": 1.35, "ZBL": 1.285, "Kr–C": 1.193, "Molière": 1.247}, "formulas'_errors_in_%_of_r²SCAN's_distance": {"ZBL": -3.1, "Kr–C": -10.0, "Molière": -6.0}, "of_the_methods_but_Hartree–Fock": {"spread_in_%_of_r²SCAN's_distance": 2.8, "against_ZBL": "all stop the atoms farther apart"}}, {"energy_eV": 300, "distance_Å": {"r²SCAN": 1.021, "LDA": 1.015, "PBE0": 1.023, "ωB97M-V": 1.024, "Hartree–Fock": 1.042, "MP2": 1.03, "CCSD(T)": 1.033, "ZBL": 1.013, "Kr–C": 0.956, "Molière": 1.018}, "formulas'_errors_in_%_of_r²SCAN's_distance": {"ZBL": -0.8, "Kr–C": -6.4, "Molière": -0.3}, "of_the_methods_but_Hartree–Fock": {"spread_in_%_of_r²SCAN's_distance": 1.8, "against_ZBL": "all stop the atoms farther apart"}}, {"energy_eV": 1000, "distance_Å": {"r²SCAN": 0.746, "LDA": 0.744, "PBE0": 0.747, "ωB97M-V": 0.747, "Hartree–Fock": 0.753, "ZBL": 0.754, "Kr–C": 0.718, "Molière": 0.779}, "formulas'_errors_in_%_of_r²SCAN's_distance": {"ZBL": 1.1, "Kr–C": -3.8, "Molière": 4.3}, "of_the_methods_but_Hartree–Fock": {"spread_in_%_of_r²SCAN's_distance": 0.4, "against_ZBL": "all stop the atoms closer together"}}, {"energy_eV": 3000, "distance_Å": {"r²SCAN": 0.538, "LDA": 0.537, "PBE0": 0.538, "ωB97M-V": 0.538, "Hartree–Fock": 0.539, "ZBL": 0.553, "Kr–C": 0.529, "Molière": 0.576}, "formulas'_errors_in_%_of_r²SCAN's_distance": {"ZBL": 2.8, "Kr–C": -1.6, "Molière": 7.0}, "of_the_methods_but_Hartree–Fock": {"spread_in_%_of_r²SCAN's_distance": 0.2, "against_ZBL": "all stop the atoms closer together"}}]}, "momentum_transfer_cross_section": {"about": "The classical scattering integral of 1 − cos θ over the impact area, at that energy in the centre-of-mass frame, by our own quadrature. A calculated curve counts only where it's positive, so the pair's attraction is left out. The nuclear stopping is the energy that the moving atom loses to one at rest, integrated over the impact area, and so is that area times half its loss in a head-on collision. It's for the elements' mean masses, and leaves out electronic stopping.", "values": [{"energy_eV": 100, "area_Å²": {"r²SCAN": 6.39, "LDA": 6.27, "PBE0": 6.43, "ωB97M-V": 6.46, "Hartree–Fock": 6.78, "MP2": 6.57, "CCSD(T)": 6.62, "ZBL": 5.96, "Kr–C": 5.06, "Molière": 5.46}, "formulas'_errors_in_%_of_r²SCAN's_area": {"ZBL": -6.7, "Kr–C": -20.8, "Molière": -14.6}, "nuclear_stopping": {"La on La": {"energy_in_the_laboratory_eV": 200, "eV_Å²": {"r²SCAN": 639.0, "ZBL": 596.0}}}}, {"energy_eV": 300, "area_Å²": {"r²SCAN": 3.98, "LDA": 3.92, "PBE0": 4.0, "ωB97M-V": 4.0, "Hartree–Fock": 4.17, "MP2": 4.06, "CCSD(T)": 4.09, "ZBL": 3.77, "Kr–C": 3.33, "Molière": 3.72}, "formulas'_errors_in_%_of_r²SCAN's_area": {"ZBL": -5.1, "Kr–C": -16.1, "Molière": -6.3}, "nuclear_stopping": {"La on La": {"energy_in_the_laboratory_eV": 600, "eV_Å²": {"r²SCAN": 1190.0, "ZBL": 1130.0}}}}, {"energy_eV": 1000, "area_Å²": {"r²SCAN": 2.15, "LDA": 2.13, "PBE0": 2.15, "ωB97M-V": 2.15, "Hartree–Fock": 2.19, "ZBL": 2.15, "Kr–C": 1.95, "Molière": 2.26}, "formulas'_errors_in_%_of_r²SCAN's_area": {"ZBL": 0.3, "Kr–C": -9.3, "Molière": 5.4}, "nuclear_stopping": {"La on La": {"energy_in_the_laboratory_eV": 2000, "eV_Å²": {"r²SCAN": 2150.0, "ZBL": 2150.0}}}}, {"energy_eV": 3000, "area_Å²": {"r²SCAN": 1.15, "LDA": 1.14, "PBE0": 1.15, "ωB97M-V": 1.15, "Hartree–Fock": 1.16, "ZBL": 1.2, "Kr–C": 1.09, "Molière": 1.3}, "formulas'_errors_in_%_of_r²SCAN's_area": {"ZBL": 4.6, "Kr–C": -4.5, "Molière": 13.3}, "nuclear_stopping": {"La on La": {"energy_in_the_laboratory_eV": 6000, "eV_Å²": {"r²SCAN": 3440.0, "ZBL": 3600.0}}}}]}, "electronic_states": {"about": "In r²SCAN. The screening is the energy as a share of the bare nuclei's repulsion. The spin is the excess of electrons with one spin over those with the other, or 2S. Where S² is well over S(S + 1), the determinant mixes several spin states, and its spin needn't be the true ground state's. Other methods' spins are given where their lowest configuration's differs. A dipole is positive if the second atom's end is. The next configuration's energy is over the lowest's, and is given only where one that was run lies within 1 eV. It has to differ in its numbers of σ, π, δ or φ electrons, or of doubly filled orbitals.", "values": [{"distance_Å": 0.35, "screening": 0.0832, "electrons": "39 σ, 48 π, 23 δ, 4 φ", "spin": 2, "S²": 2.01, "highest_filled_level_eV": -2.59, "next_configuration_eV": 0.12, "starts_tried": 20}, {"distance_Å": 0.4, "screening": 0.0654, "electrons": "40 σ, 48 π, 22 δ, 4 φ", "spin": 4, "S²": 6.01, "highest_filled_level_eV": -3.16, "spin_in_other_methods": {"LDA": 2, "PBE0": 2, "ωB97M-V": 2}, "next_configuration_eV": 0.19, "starts_tried": 20}, {"distance_Å": 0.45, "screening": 0.0522, "electrons": "42 σ, 48 π, 20 δ, 4 φ", "spin": 0, "S²": 0.0, "highest_filled_level_eV": -2.47, "next_configuration_eV": 0.23, "starts_tried": 15}, {"distance_Å": 0.5, "screening": 0.0409, "electrons": "42 σ, 48 π, 20 δ, 4 φ", "spin": 0, "S²": 0.0, "highest_filled_level_eV": -2.74, "next_configuration_eV": 0.12, "starts_tried": 15}, {"distance_Å": 0.6, "screening": 0.0267, "electrons": "42 σ, 48 π, 20 δ, 4 φ", "spin": 0, "S²": 0.0, "highest_filled_level_eV": -2.69, "next_configuration_eV": 0.56, "starts_tried": 15}, {"distance_Å": 0.7, "screening": 0.0187, "electrons": "43 σ, 48 π, 20 δ, 3 φ", "spin": 2, "S²": 2.0, "highest_filled_level_eV": -3.69, "starts_tried": 20}, {"distance_Å": 0.8, "screening": 0.0133, "electrons": "43 σ, 51 π, 20 δ", "spin": 2, "S²": 2.03, "highest_filled_level_eV": -4.5, "next_configuration_eV": 0.05, "starts_tried": 28}, {"distance_Å": 0.9, "screening": 0.00949, "electrons": "43 σ, 51 π, 20 δ", "spin": 2, "S²": 2.01, "highest_filled_level_eV": -3.67, "next_configuration_eV": 0.14, "starts_tried": 21}, {"distance_Å": 1.0, "screening": 0.00697, "electrons": "43 σ, 51 π, 20 δ", "spin": 2, "S²": 2.01, "highest_filled_level_eV": -2.3, "next_configuration_eV": 0.19, "starts_tried": 19}, {"distance_Å": 1.1, "screening": 0.00525, "electrons": "43 σ, 51 π, 20 δ", "spin": 2, "S²": 2.01, "highest_filled_level_eV": -2.38, "spin_in_other_methods": {"MP2": 0}, "next_configuration_eV": 0.45, "starts_tried": 18}, {"distance_Å": 1.2, "screening": 0.004, "electrons": "42 σ, 52 π, 20 δ", "spin": 0, "S²": 0.0, "highest_filled_level_eV": -2.23, "spin_in_other_methods": {"Hartree–Fock": 2}, "next_configuration_eV": 0.12, "starts_tried": 68}, {"distance_Å": 1.3, "screening": 0.00305, "electrons": "44 σ, 50 π, 20 δ", "spin": 2, "S²": 2.73, "highest_filled_level_eV": -3.01, "spin_in_other_methods": {"Hartree–Fock": 4, "MP2": 0}, "next_configuration_eV": 0.01, "starts_tried": 64}, {"distance_Å": 1.4, "screening": 0.00229, "electrons": "45 σ, 50 π, 19 δ", "spin": 4, "S²": 6.08, "highest_filled_level_eV": -3.46, "next_configuration_eV": 0.39, "starts_tried": 72}, {"distance_Å": 1.5, "screening": 0.00166, "electrons": "46 σ, 50 π, 18 δ", "spin": 4, "S²": 6.03, "highest_filled_level_eV": -3.72, "next_configuration_eV": 0.66, "starts_tried": 61}, {"distance_Å": 1.6, "screening": 0.00117, "electrons": "46 σ, 50 π, 18 δ", "spin": 4, "S²": 6.02, "highest_filled_level_eV": -3.56, "next_configuration_eV": 0.78, "starts_tried": 60}, {"distance_Å": 1.8, "screening": 0.000538, "electrons": "46 σ, 50 π, 18 δ", "spin": 4, "S²": 6.01, "highest_filled_level_eV": -2.78, "next_configuration_eV": 0.42, "starts_tried": 60}, {"distance_Å": 2.0, "screening": 0.00019, "electrons": "46 σ, 50 π, 18 δ", "spin": 4, "S²": 6.01, "highest_filled_level_eV": -2.39, "spin_in_other_methods": {"LDA": 0, "PBE0": 0, "ωB97M-V": 0, "MP2": 0, "CCSD(T)": 0}, "next_configuration_eV": 0.12, "starts_tried": 56}, {"distance_Å": 2.2, "screening": 2.92e-06, "electrons": "46 σ, 52 π, 16 δ", "spin": 0, "S²": 0.26, "highest_filled_level_eV": -2.47, "next_configuration_eV": 0.1, "starts_tried": 58}, {"distance_Å": 2.4, "screening": -9.16e-05, "electrons": "46 σ, 52 π, 16 δ", "spin": 0, "S²": 0.21, "highest_filled_level_eV": -2.61, "spin_in_other_methods": {"Hartree–Fock": 6}, "next_configuration_eV": 0.21, "starts_tried": 62}, {"distance_Å": 2.6, "screening": -0.000129, "electrons": "46 σ, 50 π, 18 δ", "spin": 6, "S²": 12.01, "highest_filled_level_eV": -2.55, "spin_in_other_methods": {"LDA": 0, "PBE0": 0, "ωB97M-V": 0, "MP2": 0, "CCSD(T)": 0}, "next_configuration_eV": 0.1, "starts_tried": 69}]}, "convergence_with_the_basis": [{"distance_Å": 0.5, "r²SCAN_eV": {"double_zeta": 3903.1, "triple_zeta": 3825.6, "quadruple_zeta": 3783.4}, "triple_over_quadruple_in_%": 1.1}, {"distance_Å": 1.0, "r²SCAN_eV": {"double_zeta": 339.6, "triple_zeta": 326.2, "quadruple_zeta": 322.1}, "triple_over_quadruple_in_%": 1.3}, {"distance_Å": 1.6, "r²SCAN_eV": {"double_zeta": 34.81, "triple_zeta": 34.28, "quadruple_zeta": 33.64}, "triple_over_quadruple_in_%": 1.9}, {"distance_Å": 2.0, "r²SCAN_eV": {"double_zeta": 4.721, "triple_zeta": 4.455, "quadruple_zeta": 4.239}, "triple_over_quadruple_in_%": 5.1}], "against_VASP": {"about": "How close VASP's PAW files can come. These are other runs than those above: r²SCAN without spin and with Fermi smearing of 0.3 eV, for the pair and its atoms, so that both codes treat spin and occupations alike. The values are free energies. VASP had its PBE-made files, a cubic box of 11 Å and the stated cutoff. Its error is against PySCF with all electrons, and includes those of its frozen cores, its overlapping spheres, its cutoff and its box, and that of PySCF's basis. The box's reached 3.5% in tests with Cs, at 3 eV. VASP's error is given as a percentage only where the all-electron repulsion is over 3 eV. A null is a run that didn't converge or finish, as VASP's may not where its spheres overlap far.", "values": [{"distance_Å": 1.1, "all_electrons_eV": 223.5, "VASP_eV": {"La_s at 400 eV": 207.5, "La at 400 eV": 159.2, "La_GW at 900 eV": 228.2}, "error_in_%": {"La_s at 400 eV": -7.2, "La at 400 eV": -28.8, "La_GW at 900 eV": 2.1}}, {"distance_Å": 1.2, "all_electrons_eV": 156.1, "VASP_eV": {"La_s at 400 eV": 154.8, "La at 400 eV": 121.1, "La_GW at 900 eV": 162.4}, "error_in_%": {"La_s at 400 eV": -0.8, "La at 400 eV": -22.4, "La_GW at 900 eV": 4.0}}, {"distance_Å": 1.3, "all_electrons_eV": 109.8, "VASP_eV": {"La_s at 400 eV": 114.3, "La at 400 eV": 95.91, "La_GW at 900 eV": 114.0}, "error_in_%": {"La_s at 400 eV": 4.1, "La at 400 eV": -12.7, "La_GW at 900 eV": 3.8}}, {"distance_Å": 1.4, "all_electrons_eV": 76.83, "VASP_eV": {"La_s at 400 eV": 83.15, "La at 400 eV": 74.34, "La_GW at 900 eV": 79.45}, "error_in_%": {"La_s at 400 eV": 8.2, "La at 400 eV": -3.2, "La_GW at 900 eV": 3.4}}, {"distance_Å": 1.5, "all_electrons_eV": 52.41, "VASP_eV": {"La_s at 400 eV": 59.45, "La at 400 eV": 53.45, "La_GW at 900 eV": 53.94}, "error_in_%": {"La_s at 400 eV": 13.4, "La at 400 eV": 2.0, "La_GW at 900 eV": 2.9}}, {"distance_Å": 1.6, "all_electrons_eV": 34.9, "VASP_eV": {"La_s at 400 eV": 41.77, "La at 400 eV": 36.22, "La_GW at 900 eV": 35.57}, "error_in_%": {"La_s at 400 eV": 19.7, "La at 400 eV": 3.8, "La_GW at 900 eV": 1.9}}, {"distance_Å": 1.8, "all_electrons_eV": 14.39, "VASP_eV": {"La_s at 400 eV": 18.96, "La at 400 eV": 14.67, "La_GW at 900 eV": 14.32}, "error_in_%": {"La_s at 400 eV": 31.8, "La at 400 eV": 2.0, "La_GW at 900 eV": -0.4}}, {"distance_Å": 2.0, "all_electrons_eV": 4.559, "VASP_eV": {"La_s at 400 eV": 6.514, "La at 400 eV": 4.499, "La_GW at 900 eV": 4.413}, "error_in_%": {"La_s at 400 eV": 42.9, "La at 400 eV": -1.3, "La_GW at 900 eV": -3.2}}, {"distance_Å": 2.2, "all_electrons_eV": 0.009, "VASP_eV": {"La_s at 400 eV": 0.542, "La at 400 eV": -0.07, "La_GW at 900 eV": -0.077}}, {"distance_Å": 2.4, "all_electrons_eV": -1.832, "VASP_eV": {"La_s at 400 eV": -1.724, "La at 400 eV": -1.884, "La_GW at 900 eV": -1.877}}]}, "notes_on_the_results": {"doubts": ["At 1.3 Å a coupled-cluster amplitude is over 0.25, so one determinant describes the pair poorly, and MP2 and CCSD(T) are less sure there."]}, "run_times": ["a free atom's levels in PySCF, in r²SCAN and then Hartree–Fock, to choose its frozen core (1 atoms): 38 s on 16 vCPUs (AMD EPYC).", "all-electron runs of a free atom in PySCF: a search of its configurations in r²SCAN, and then LDA, PBE0, ωB97M-V, Hartree–Fock, MP2 and CCSD(T) (1 atoms): 1,109 s on 16 vCPUs (Intel Xeon).", "all-electron runs of the pair at each distance in PySCF: a search of its configurations in r²SCAN, and then LDA, PBE0, ωB97M-V, Hartree–Fock, MP2 and CCSD(T) (2 atoms): 17,077 s on 32 vCPUs (AMD EPYC).", "a search of the pair's configurations, in all-electron Hartree–Fock in PySCF (2 atoms): 5,482 s on 32 vCPUs (AMD EPYC).", "all-electron runs of a free atom in PySCF, from each high-spin filling of its s and d orbitals: r²SCAN, LDA, PBE0, ωB97M-V, Hartree–Fock, MP2 and CCSD(T) (1 atoms): 570 s on 16 vCPUs (AMD EPYC).", "all-electron r²SCAN single points without spin in PySCF, of the pair and its atoms (2 atoms): 306 s on 16 vCPUs (AMD EPYC)."]}